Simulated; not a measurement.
{"formula": "BaFeSi3", "space_group": "I4mm", "property": "optical response and colour of a metal", "method": {"name": "r²SCAN", "program": "dft", "known_error": "In our tests on 21 metals, its reflectance near 633 nm missed the measured one by 4 percentage points in the median, but by 19 to 28 in copper, TiN and AuAl₂, and in an earlier test by 38 in VN."}, "notes": ["The spectrum is that of independent particles, without local fields or spin–orbit coupling. The free electrons' damping isn't calculated, but taken as 0.1 eV. The transitions between bands are smeared by 0.1 eV, and their lifetimes, which would smooth peaks and dips, are left out.", "A reflectance is a flat surface's at normal incidence, and the colour is that of its mirror reflection in daylight. They and ε are means over polarisations. The film is free-standing and has that mean ε, and the sunlight is AM1.5G. The sphere is far smaller than the wavelength, and a value for a range is a mean over photon energy. The dip is the lowest clear local minimum from 390 to 750 nm, and its place is only rough.", "These are the figures of the magnetic order that is given, and can change much with that order. The plasma energy and colour can be far off if the moments are false.", "The lowest plasmon is taken as the first energy at which ε₁ rises through zero with an ε₂ under 2, or under 5 if that zero is sharp. The strongest peak of energy loss can lie far higher. Over 8 eV ε₁ often grazes zero, so the plasmon can be many eV wide, and another zero could have counted. Its energy hasn't been tested against measurement.", "The remaining notes are on the crystal's structure and ground state.", "r²SCAN puts the magnetic metals Cr, Fe and Co too low in energy beside many of their compounds, so one that has been made can seem unstable, most of all where that element is among its competing phases.", "r²SCAN can give a metal moments that are too large, or that the real one lacks, and can choose the wrong order."], "values": {"unscreened_plasma_energy_of_free_electrons_eV": 4.09, "least_unscreened_plasma_energy_over_polarisations_eV": 2.91, "polarisation_of_plasmon_and_onset": "across c", "lowest_plasmon_eV": 14.13, "interband_onset_eV": null, "reflectance_percent": {"450 nm": 50, "550 nm": 45, "633 nm": 47, "650 nm": 48}, "permittivity_at_633_nm": {"ε1": 1.5, "ε2": 15}, "dip_in_reflectance": {"wavelength_nm": 560, "reflectance_percent": 44}, "interband_ε2": {"0.5 eV": 78, "0.75 eV": 47, "1 eV": 32, "1.25 eV": 19, "1.5 eV": 17, "2 eV": 14, "3 eV": 15, "5 eV": 11}, "colour_CIELAB": {"L*": 74, "a*": 1, "b*": -4, "C*": 4}, "sunlight_absorbed_by_an_opaque_piece_percent": 44, "daylight_through_a_10_nm_film_percent": 29, "width_of_hyperbolic_range_eV": 0.0, "absorption_of_a_small_sphere_in_water_um2_per_um3": {"400 to 700 nm": 14, "700 to 1350 nm": 6.5}, "mean_interband_ε2_from_800_to_2500_nm": 35}, "structure": {"cell": {"a": 4.335, "c": 10.21}, "sites": [["Ba", "2a", 0, 0, 0], ["Fe", "2a", 0, 0, 0.3525], ["Si", "2a", 0, 0, 0.6084], ["Si", "4b", 0, 0.5, 0.2492]], "relaxed_in": "r²SCAN", "starting_structure": "a guess, made by putting other elements into a known structure and scaling its cell"}, "ground_state": {"method": "r²SCAN", "program": "dft", "energy_above_hull_meV_per_atom": 291, "magnetic_order": "ferromagnetic"}, "notes_on_the_results": {"notes": ["The free electrons' plasma energy is 4.09 eV (4.6 across c and 2.9 along c). The plasmon is given for light polarised across c, where the crystal conducts best. That polarisation's ε₁ first rises through zero at 1.99 eV, but with an ε₂ of 16 that is too damped to count as a plasmon. The lowest zero that is sharp, or has little loss, is the plasmon at 14.13 eV.", "Up to 8 eV, the mean ε₂ of the transitions between bands has a local peak of 18 at 2.5 eV. For light polarised across c, the ε₂ of the transitions between bands is already over 1 at 0.3 eV, the lowest energy that is looked at, so no onset is given. A clear window, in which it stays under 1 just above the plasmon, is looked for only where the plasmon lies under 5 eV.", "At 633 nm, by axis, ε is −0.42 + 16i across c and 5.3 + 13i along c. Depending on the polarisation, it reflects 50% across c and 41% along c, a contrast of 9 points.", "The absorption of a small sphere of it in water has no strong, clear peak between 0.5 and 5 eV, but rises to 47 μm² per μm³ by 5 eV. The sphere's plasmon needs ε₁ near −3.5 and a small ε₂.", "From 2.55 eV to 4.39 eV, ε₁ is negative for one polarisation and positive for another, and that is the widest of several such stretches. But to count as hyperbolic it has to be larger in size than ε₂ in both, and no such range is 0.05 eV wide. Within that stretch it comes nearest at 4.12 eV, where ε is −2.0 + 11i across c and 1.6 + 11i along c."]}, "run_times": {"this_property": ["r²SCAN single point with independent-particle optics (5 atoms, 972 k-points, 486-point k-mesh for the optics, 60 bands, k·p interpolation between the k-points, spin-polarised): 76 s on 4 vCPUs (AMD EPYC)."]}}